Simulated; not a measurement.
{"material": "amorphous Si₀.₉Dy₀.₁O₁.₉₅ on monolayer WS₂", "family": "amorphous insulators on monolayer channels", "design": {"channel": "WS2", "host": "Si", "guest": "Dy", "share": 0.1, "nitrogen": 0}, "what": "one periodic stack of amorphous Si₀.₉Dy₀.₁O₁.₉₅ and monolayer WS₂, with two interfaces", "formula": "Dy4W12H8O86S24Si38", "method": "A stack is periodic, with one perfect trigonal prismatic sheet of 12 formula units between the two faces of a film of the insulator. The film was melted and quenched alone by the learned potential PET-MAD, with every mass set to 25 u, and four hydrogens on each face, which extra anions balance (two H₂O in an oxide). Restraints kept it within 21 Å, the anions apart, and each hydrogen on an anion near its face. That potential, with D3's dispersion, laid the sheet on the film and set the stack's height. Then r²SCAN+rVV10 relaxed its atoms for up to about eight steps at Γ, and r²SCAN at one other k-point lined up the sheet and the film's middle by the potentials at their atoms. The insulator's edges are medians over 6 cells of the glass alone, which PET-MAD quenched and r²SCAN relaxed. They are from PBE0 with 1/ε∞ of exact exchange, in one snapshot of PET-MAD's zero-point and 300 K vibrations. The sheet is cut from the 2H crystal, as r²SCAN+rVV10 relaxes that. Its edges are the free sheet's in HSE06, each moved as spin–orbit coupling moves r²SCAN's. The code is our DFT code, but for the crystal, the spin–orbit shifts and the glass's ε∞, which are VASP's.", "check_against_measurements": {"summary": "This method failed its check, against 20 barriers for holes by photoemission on MoS₂ and WS₂ of one or more layers. A change of insulator was 1.31 eV off (root mean square), where 0.5 was allowed and predicting no change gives 1.28. The values were 1.0 eV off, and the worst, one each of TiO₂ and ZnO, 2.5 eV. Three changes of channel on silica were 0.95 eV off, against 0.57. Six conduction edges by internal photoemission were from 0.4 eV too low to 1.4 eV too high. These figures are from before hydrogen was tethered to the anions in the melt. The channel's gap, which the barrier for electrons subtracts, is unchecked, as are the density, the permittivity and the bonds.", "properties": {}}, "known_limit": "Where our DFT code holds a lanthanide's 4f shell in the core, it uses pslibrary's PAW files with an added f projector. That projector was set by agreement with VASP, so a repeat in VASP isn't wholly independent.", "caveats": ["The barriers rest on the dipoles of the film's faces, which the potential and the assumed amount of hydrogen set, and the standard errors leave that out. The potential feels no long-range field, and nothing keeps a film unpolarised. So a stack's barriers are for the film's middle, between faces whose own can differ by 2 eV. An insulator that is grown on a sheet may meet it quite differently, and its screening of the sheet's gap isn't included.", "A stack has a gap if r²SCAN gives it over 0.3 eV at its one k-point. The others are averaged in, and the mean is unsound if they are the majority.", "The learned potential treated Dy as Y. DFT has Dy with its 4f shell in the core, so the edges leave out any 4f levels.", "By our own rule, a cell is partly crystallised if its cations' strongest Bragg peak is over half a perfect crystal's. Glassy ones have 0.15 to 0.4 of it, and some lie between.", "The hybrid's gaps of these glasses can miss those of real films by about 2 eV either way. Silica's is 9.9 eV against a measured 8.9 (Afanas'ev and Stesmans, 2000).", "The quick quench leaves defects in some films, such as molecules of water, or silicon with under four anions."], "against_photoemission": "This very pair wasn't compared. In the check's SiO₂ on monolayer WS₂, the barrier for holes is 0.97 eV above one group's measured value. In the check's SiO₂ on multilayer WS₂, the insulator's conduction edge over the channel's valence edge is 0.59 eV above one group's measured value, and the barrier for holes is 0.85 eV above one group's measured value. This design may miss by another amount.", "this_stack": {"electron_barrier_ev": 3.111, "hole_barrier_ev": 3.666, "r2scan_gap_at_one_k_point_ev": 2.328}, "mean_of_all_stacks": {"electron_barrier_ev": 2.61, "hole_barrier_ev": 4.168, "percent_with_a_gap": 100.0}, "partly_crystallised": false, "strongest_bragg_peak_of_the_cations": 0.188, "closest_pair_across_without_hydrogen": {"atoms": "S–Si", "angstrom": 2.57}, "hydrogens_on_no_anion": 0, "oxygens_with_two_or_more_hydrogens": 0, "silicons_with_under_four_anions": 1, "quench_ps": 13.8, "structure_from_learned_potential": {"lattice_angstrom": [[10.97, 0.0, 0.0], [-5.485, 9.5, 0.0], [0.0, 0.0, 27.364]], "sites_fractional": [["W", 0.1499, 0.6534, 0.0487], ["S", 0.8169, 0.3195, 0.9937], ["S", 0.8152, 0.3191, 0.1062], ["W", 0.3169, 0.9872, 0.0466], ["S", 0.9829, 0.6531, 0.9922], ["S", 0.984, 0.6542, 0.1061], ["W", 0.1509, 0.1535, 0.0483], ["S", 0.817, 0.821, 0.9928], ["S", 0.8161, 0.8196, 0.1058], ["W", 0.3168, 0.4861, 0.0482], ["S", 0.9833, 0.1543, 0.9919], ["S", 0.9849, 0.1537, 0.106], ["W", 0.4834, 0.8205, 0.0477], ["S", 0.1497, 0.4862, 0.9923], ["S", 0.1518, 0.4879, 0.106], ["W", 0.4832, 0.3198, 0.047], ["S", 0.1481, 0.9862, 0.9908], ["S", 0.1528, 0.9881, 0.1051], ["W", 0.6494, 0.6529, 0.0481], ["S", 0.316, 0.3202, 0.9907], ["S", 0.3181, 0.32, 0.1049], ["W", 0.8166, 0.9875, 0.0492], ["S", 0.4833, 0.6529, 0.9908], ["S", 0.4827, 0.6539, 0.104], ["W", 0.6489, 0.152, 0.0484], ["S", 0.3152, 0.8178, 0.9907], ["S", 0.3175, 0.8224, 0.1046], ["W", 0.8164, 0.487, 0.0493], ["S", 0.4864, 0.1544, 0.9889], ["S", 0.4815, 0.1531, 0.1044], ["W", 0.9842, 0.8205, 0.049], ["S", 0.6519, 0.4877, 0.9913], ["S", 0.6476, 0.4857, 0.1052], ["W", 0.9841, 0.3202, 0.0496], ["S", 0.6515, 0.987, 0.9913], ["S", 0.6481, 0.986, 0.1056], ["Dy", 0.2424, 0.1261, 0.2692], ["O", 0.3313, 0.2371, 0.5479], ["Si", 0.2171, 0.7616, 0.6744], ["Si", 0.4509, 0.9489, 0.8232], ["Si", 0.7846, 0.6786, 0.8668], ["O", 0.0933, 0.6498, 0.7983], ["O", 0.8618, 0.4066, 0.8183], ["O", 0.7381, 0.2026, 0.3616], ["O", 0.0582, 0.4797, 0.4851], ["O", 0.578, 0.7317, 0.647], ["O", 0.5712, 0.5335, 0.3608], ["O", 0.2154, 0.4702, 0.5952], ["Si", 0.9278, 0.0288, 0.6165], ["O", 0.5822, 0.7584, 0.2987], ["O", 0.2862, 0.001, 0.5094], ["O", 0.9733, 0.4041, 0.6373], ["O", 0.791, 0.6787, 0.8082], ["O", 0.0211, 0.1608, 0.8285], ["Si", 0.2886, 0.6389, 0.5851], ["O", 0.4397, 0.1047, 0.5935], ["O", 0.7772, 0.7569, 0.3895], ["Dy", 0.5426, 0.7601, 0.3851], ["O", 0.7707, 0.6982, 0.7146], ["O", 0.9569, 0.93, 0.7678], ["O", 0.6723, 0.933, 0.5158], ["O", 0.5593, 0.2453, 0.4141], ["Si", 0.4978, 0.4051, 0.319], ["O", 0.7874, 0.3396, 0.4679], ["O", 0.6023, 0.0195, 0.7961], ["Si", 0.0669, 0.6194, 0.5125], ["Si", 0.8845, 0.9146, 0.4114], ["Dy", 0.6046, 0.5581, 0.668], ["Si", 0.9309, 0.4945, 0.675], ["O", 0.4281, 0.6875, 0.5525], ["O", 0.326, 0.8213, 0.2838], ["Si", 0.829, 0.4212, 0.8748], ["O", 0.5105, 0.6787, 0.2067], ["O", 0.5958, 0.94, 0.7052], ["O", 0.3162, 0.5785, 0.2756], ["O", 0.5872, 0.3551, 0.5081], ["O", 0.3146, 0.939, 0.793], ["O", 0.594, 0.3277, 0.3227], ["O", 0.9065, 0.8323, 0.8851], ["O", 0.8917, 0.9474, 0.5644], ["O", 0.8192, 0.5587, 0.8863], ["Si", 0.6213, 0.8932, 0.6502], ["O", 0.4718, 0.0288, 0.8755], ["Si", 0.7815, 0.8751, 0.5209], ["O", 0.7195, 0.5183, 0.4326], ["O", 0.0511, 0.6567, 0.6682], ["Si", 0.2525, 0.7678, 0.7836], ["O", 0.5197, 0.5012, 0.2697], ["Si", 0.7322, 0.5927, 0.3808], ["O", 0.7204, 0.2238, 0.5957], ["O", 0.3751, 0.7746, 0.8217], ["O", 0.3054, 0.7244, 0.6358], ["Si", 0.4774, 0.6226, 0.2623], ["O", 0.7843, 0.48, 0.6576], ["O", 0.3372, 0.6883, 0.3627], ["O", 0.0004, 0.9701, 0.6556], ["O", 0.8657, 0.9118, 0.4694], ["O", 0.8491, 0.0953, 0.7523], ["Si", 0.9936, 0.5976, 0.3566], ["Si", 0.4757, 0.3823, 0.5419], ["O", 0.9244, 0.2358, 0.4301], ["O", 0.4066, 0.8671, 0.4712], ["O", 0.9181, 0.5796, 0.5342], ["O", 0.184, 0.6711, 0.5544], ["Si", 0.4397, 0.9875, 0.2814], ["O", 0.2996, 0.3735, 0.8404], ["Si", 0.1469, 0.9189, 0.3764], ["O", 0.5195, 0.7016, 0.4573], ["Si", 0.1635, 0.0074, 0.6512], ["O", 0.6818, 0.2805, 0.8904], ["Si", 0.3104, 0.0837, 0.5594], ["O", 0.8349, 0.5716, 0.3434], ["Si", 0.7845, 0.1225, 0.4012], ["O", 0.97, 0.4779, 0.3956], ["O", 0.402, 0.0779, 0.2462], ["O", 0.6869, 0.8348, 0.7754], ["O", 0.6771, 0.7084, 0.5303], ["O", 0.063, 0.7492, 0.3809], ["O", 0.8153, 0.9986, 0.3819], ["O", 0.631, 0.6416, 0.8877], ["O", 0.1729, 0.0018, 0.5925], ["O", 0.436, 0.4798, 0.5106], ["O", 0.5654, 0.447, 0.5915], ["O", 0.2262, 0.914, 0.6739], ["Dy", 0.7588, 0.4253, 0.5788], ["O", 0.112, 0.13, 0.2154], ["Si", 0.7999, 0.7806, 0.7637], ["O", 0.1279, 0.7475, 0.4733], ["Si", 0.2655, 0.6693, 0.3101], ["Si", 0.0877, 0.3527, 0.6282], ["Si", 0.1575, 0.3103, 0.8109], ["O", 0.1558, 0.3476, 0.6801], ["O", 0.6397, 0.0215, 0.4315], ["O", 0.0442, 0.9751, 0.3982], ["Si", 0.6802, 0.9711, 0.7558], ["O", 0.2721, 0.7408, 0.7273], ["Si", 0.0023, 0.4819, 0.785], ["O", 0.7887, 0.0009, 0.6439], ["Si", 0.5128, 0.1867, 0.8925], ["Si", 0.6566, 0.3615, 0.4551], ["O", 0.2529, 0.1617, 0.6762], ["Si", 0.5772, 0.0889, 0.5822], ["Si", 0.9803, 0.0844, 0.7744], ["O", 0.1521, 0.2207, 0.7565], ["O", 0.4141, 0.2459, 0.8848], ["O", 0.4133, 0.4164, 0.7111], ["O", 0.4766, 0.0534, 0.3376], ["Si", 0.9421, 0.3887, 0.4449], ["O", 0.0927, 0.5938, 0.3131], ["Si", 0.5698, 0.9721, 0.4861], ["O", 0.9453, 0.4486, 0.7301], ["O", 0.1104, 0.4228, 0.797], ["O", 0.5856, 0.9853, 0.2643], ["O", 0.1774, 0.9655, 0.3215], ["Si", 0.5883, 0.2062, 0.3588], ["O", 0.0229, 0.197, 0.6049], ["O", 0.9618, 0.435, 0.906], ["O", 0.2749, 0.9656, 0.4153], ["Si", 0.2576, 0.2949, 0.7026], ["O", 0.5503, 0.9463, 0.6091], ["O", 0.3374, 0.2935, 0.3227], ["O", 0.5698, 0.0865, 0.5217], ["Si", 0.2732, 0.8941, 0.4672], ["Si", 0.5129, 0.6487, 0.5123], ["H", 0.062, 0.1649, 0.1971], ["H", 0.5996, 0.8482, 0.2833], ["H", 0.5851, 0.6732, 0.1904], ["H", 0.6627, 0.0736, 0.2535], ["H", 0.5533, 0.61, 0.8653], ["H", 0.888, 0.8678, 0.9147], ["H", 0.9776, 0.3565, 0.9048], ["H", 0.3401, 0.3183, 0.8566]]}, "structure_after_r2scan": {"lattice_angstrom": [[10.97, 0.0, 0.0], [-5.485, 9.5, 0.0], [0.0, 0.0, 27.364]], "sites_fractional": [["W", 0.1532, 0.6394, 0.0468], ["S", 0.8202, 0.3049, 0.9912], ["S", 0.8181, 0.3046, 0.1045], ["W", 0.319, 0.9721, 0.0448], ["S", 0.9865, 0.6396, 0.9897], ["S", 0.9868, 0.6395, 0.1044], ["W", 0.1538, 0.1392, 0.0466], ["S", 0.8205, 0.8067, 0.9902], ["S", 0.8199, 0.8059, 0.1043], ["W", 0.3196, 0.472, 0.047], ["S", 0.9863, 0.1397, 0.9896], ["S", 0.987, 0.1387, 0.1042], ["W", 0.4862, 0.8061, 0.0462], ["S", 0.1535, 0.4721, 0.99], ["S", 0.1539, 0.4735, 0.1046], ["W", 0.4862, 0.3069, 0.0453], ["S", 0.1509, 0.9723, 0.9885], ["S", 0.1557, 0.9732, 0.1037], ["W", 0.6533, 0.6394, 0.0466], ["S", 0.3182, 0.3067, 0.9889], ["S", 0.3209, 0.3053, 0.1039], ["W", 0.8194, 0.9725, 0.047], ["S", 0.486, 0.6385, 0.9892], ["S", 0.4868, 0.6396, 0.1035], ["W", 0.6529, 0.1381, 0.0463], ["S", 0.3189, 0.8036, 0.9885], ["S", 0.3201, 0.808, 0.1033], ["W", 0.8195, 0.4727, 0.047], ["S", 0.4889, 0.1415, 0.9866], ["S", 0.4849, 0.1388, 0.1022], ["W", 0.9872, 0.8065, 0.047], ["S", 0.6544, 0.4745, 0.989], ["S", 0.6513, 0.4714, 0.1038], ["W", 0.9869, 0.3061, 0.0475], ["S", 0.6537, 0.9716, 0.9889], ["S", 0.652, 0.9722, 0.1041], ["Dy", 0.237, 0.115, 0.269], ["O", 0.3319, 0.2436, 0.5482], ["Si", 0.2174, 0.7651, 0.675], ["Si", 0.4494, 0.9493, 0.8236], ["Si", 0.8171, 0.6998, 0.8674], ["O", 0.0917, 0.6494, 0.7987], ["O", 0.8562, 0.4076, 0.817], ["O", 0.743, 0.2124, 0.3612], ["O", 0.0606, 0.487, 0.4862], ["O", 0.5772, 0.734, 0.6454], ["O", 0.5569, 0.513, 0.3648], ["O", 0.219, 0.4748, 0.5954], ["Si", 0.9279, 0.0329, 0.615], ["O", 0.5598, 0.7548, 0.3104], ["O", 0.2932, 0.0074, 0.5106], ["O", 0.9753, 0.4102, 0.636], ["O", 0.8048, 0.6918, 0.8086], ["O", 0.0173, 0.1561, 0.8278], ["Si", 0.2898, 0.6437, 0.5857], ["O", 0.4412, 0.1143, 0.5956], ["O", 0.7664, 0.7577, 0.3886], ["Dy", 0.5115, 0.8063, 0.3912], ["O", 0.7676, 0.6995, 0.7147], ["O", 0.9592, 0.9354, 0.7648], ["O", 0.6766, 0.9453, 0.5165], ["O", 0.5627, 0.2503, 0.4142], ["Si", 0.4872, 0.3957, 0.3209], ["O", 0.7888, 0.3448, 0.4695], ["O", 0.5998, 0.0199, 0.7955], ["Si", 0.069, 0.6263, 0.5135], ["Si", 0.8743, 0.9147, 0.4086], ["Dy", 0.6026, 0.5604, 0.6676], ["Si", 0.9316, 0.4983, 0.6743], ["O", 0.4269, 0.6945, 0.5512], ["O", 0.3282, 0.8187, 0.2853], ["Si", 0.8269, 0.4216, 0.8741], ["O", 0.4942, 0.6881, 0.2176], ["O", 0.596, 0.9399, 0.705], ["O", 0.2995, 0.5686, 0.2873], ["O", 0.5855, 0.3573, 0.5082], ["O", 0.3123, 0.9392, 0.7938], ["O", 0.5836, 0.3166, 0.3208], ["O", 0.9635, 0.8319, 0.8867], ["O", 0.8935, 0.9511, 0.5628], ["O", 0.8182, 0.5599, 0.8856], ["Si", 0.6208, 0.8956, 0.6497], ["O", 0.4727, 0.0288, 0.8757], ["Si", 0.7824, 0.8821, 0.5191], ["O", 0.7201, 0.5261, 0.4351], ["O", 0.0515, 0.6608, 0.6682], ["Si", 0.251, 0.7684, 0.7844], ["O", 0.5076, 0.5008, 0.2743], ["Si", 0.7193, 0.593, 0.3823], ["O", 0.7218, 0.23, 0.5971], ["O", 0.3745, 0.775, 0.8218], ["O", 0.3073, 0.7279, 0.6368], ["Si", 0.4614, 0.6203, 0.2717], ["O", 0.7851, 0.4845, 0.6566], ["O", 0.3039, 0.6972, 0.3702], ["O", 0.0004, 0.9755, 0.6546], ["O", 0.8631, 0.9185, 0.4671], ["O", 0.8482, 0.0998, 0.7511], ["Si", 0.9805, 0.6019, 0.3581], ["Si", 0.4762, 0.389, 0.5412], ["O", 0.9318, 0.2471, 0.43], ["O", 0.4171, 0.8861, 0.4656], ["O", 0.9197, 0.5885, 0.5342], ["O", 0.1821, 0.6755, 0.5568], ["Si", 0.4431, 0.9846, 0.2836], ["O", 0.2926, 0.3684, 0.8425], ["Si", 0.1368, 0.9188, 0.3766], ["O", 0.5159, 0.7114, 0.456], ["Si", 0.1632, 0.011, 0.6513], ["O", 0.6808, 0.2823, 0.8906], ["Si", 0.313, 0.0913, 0.5602], ["O", 0.8213, 0.5698, 0.3446], ["Si", 0.7932, 0.1358, 0.4005], ["O", 0.9657, 0.4847, 0.3969], ["O", 0.4061, 0.0774, 0.2496], ["O", 0.6907, 0.84, 0.7763], ["O", 0.6752, 0.7161, 0.5281], ["O", 0.046, 0.7507, 0.3849], ["O", 0.8109, 0.0057, 0.3806], ["O", 0.6846, 0.708, 0.8905], ["O", 0.1743, 0.0072, 0.5925], ["O", 0.4366, 0.4866, 0.5098], ["O", 0.5665, 0.4539, 0.5907], ["O", 0.2255, 0.9173, 0.6739], ["Dy", 0.759, 0.431, 0.5779], ["O", 0.1002, 0.1072, 0.2156], ["Si", 0.8025, 0.7852, 0.7634], ["O", 0.1364, 0.7543, 0.4745], ["Si", 0.2492, 0.6703, 0.3147], ["Si", 0.0879, 0.3567, 0.6273], ["Si", 0.1534, 0.3088, 0.8119], ["O", 0.1515, 0.3474, 0.6796], ["O", 0.6508, 0.0427, 0.4336], ["O", 0.0349, 0.98, 0.3941], ["Si", 0.6797, 0.9733, 0.7557], ["O", 0.2711, 0.7434, 0.7278], ["Si", 0.9989, 0.482, 0.7849], ["O", 0.7876, 0.0031, 0.642], ["Si", 0.5119, 0.1852, 0.8941], ["Si", 0.6585, 0.3678, 0.4553], ["O", 0.2522, 0.1651, 0.6766], ["Si", 0.5774, 0.0959, 0.5846], ["Si", 0.9793, 0.0881, 0.7723], ["O", 0.1508, 0.2251, 0.7562], ["O", 0.4128, 0.2441, 0.8855], ["O", 0.4112, 0.4216, 0.7102], ["O", 0.4823, 0.0438, 0.3418], ["Si", 0.9443, 0.3971, 0.4458], ["O", 0.0778, 0.603, 0.3131], ["Si", 0.5773, 0.9884, 0.4872], ["O", 0.9456, 0.4508, 0.7293], ["O", 0.1033, 0.419, 0.798], ["O", 0.589, 0.9837, 0.2669], ["O", 0.1765, 0.9553, 0.3215], ["Si", 0.5888, 0.2064, 0.359], ["O", 0.0223, 0.2014, 0.6034], ["O", 0.9627, 0.4373, 0.9037], ["O", 0.2659, 0.9724, 0.4158], ["Si", 0.2557, 0.2985, 0.7025], ["O", 0.5479, 0.951, 0.6099], ["O", 0.3273, 0.2802, 0.323], ["O", 0.5679, 0.0937, 0.5241], ["Si", 0.2753, 0.9037, 0.4666], ["Si", 0.5107, 0.6556, 0.5103], ["H", 0.0287, 0.1077, 0.1959], ["H", 0.5975, 0.844, 0.2915], ["H", 0.5351, 0.6528, 0.1944], ["H", 0.6606, 0.0644, 0.2499], ["H", 0.5957, 0.6592, 0.8738], ["H", 0.978, 0.9256, 0.884], ["H", 0.9749, 0.3565, 0.9048], ["H", 0.3354, 0.3145, 0.8584]]}, "definitions": "The barrier for holes is the channel's valence edge less the insulator's, and that for electrons is the insulator's conduction edge less the channel's. By our own rule, the glass's valence edge passes over one filled level for every 20 anions, which in oxides usually puts it 0.2 to 0.7 eV under the highest, and with nitrogen can put it further. Its conduction edge passes over up to as many empty levels that are spread over fewer than ten atoms.", "run_times": ["r²SCAN and HSE06 on the channel in our DFT code, 2 runs (3 to 12 atoms): 22 to 28 s each on 16 vCPUs (AMD EPYC, Intel Xeon).", "melt, quench and vibrations of the glass with PET-MAD, 6 runs (115 atoms): 2,038 to 2,723 s each on 4 vCPUs (AMD EPYC).", "r²SCAN relaxation of the glass in our DFT code, 6 runs (115 atoms): 139 to 423 s each on 16 vCPUs (AMD EPYC, Intel Xeon).", "levels of the glass in our DFT code, once with HSE06 and twice with dielectric-dependent PBE0, 6 runs (115 atoms): 228 to 382 s each on 16 vCPUs (AMD EPYC, Intel Xeon).", "melt and quench of the film with PET-MAD, 16 runs (136 atoms): 993 to 2,637 s each on 4 vCPUs (AMD EPYC, Intel Xeon).", "relaxation of the sheet on the film with PET-MAD and D3, 16 runs (172 atoms): 380 to 764 s each on 4 vCPUs (AMD EPYC, Intel Xeon).", "r²SCAN+rVV10 relaxation of the stack in our DFT code, 16 runs (172 atoms): 60 to 128 s each on 16 vCPUs (AMD EPYC, Intel Xeon)."]}